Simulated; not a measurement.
{"formula": "Ra2LuPuO6", "space_group": "Fm-3m", "property": "refractive index and optical absorption", "method": {"name": "r²SCAN by independent particles, moved to HSE06's gap, without excitons, local fields, phonons or spin–orbit coupling", "program": "dft", "known_error": "We have no test on magnets, and in our tests on 54 other crystals with direct gaps over 1.2 eV, it missed the refractive index measured below the gap by 3% on average."}, "notes": ["Spin–orbit coupling, which is left out, splits a partly filled f shell, and may change the gap and this spectrum markedly.", "r²SCAN puts lutetium's filled 4f level too high, so it may form the valence top here or mix into it, where a real crystal's doesn't.", "The onsets share the error of HSE06's gap. We have no test on such magnets, and in our tests on four magnetic dioxides of actinides HSE06 missed the measured gap by 0.3 eV on average.", "The remaining notes are on the crystal's structure and ground state.", "Nearly all the compounds of Ra from which the hull is built are copies of like elements' compounds, so a missing competing phase is likelier than usual.", "A partly filled 5f shell has several states in r²SCAN, and a calculation can end in one that is up to 0.1 eV per atom above the lowest, with another gap and another ranking of the magnetic orders.", "r²SCAN puts the filled 5f levels of plutonium too high and the empty ones too low, so the real gap may be much wider than r²SCAN's, as it was by 1.5 to 2 eV in our tests of three dioxides.", "r²SCAN can choose the wrong magnetic order, or give one to a crystal that really has none."], "caution": "Some of these results are doubtful; see the notes after them.", "structure": {"cell": {"a": 8.699}, "sites": [["Ra", "8c", 0.25, 0.25, 0.25], ["Lu", "4a", 0, 0, 0], ["Pu", "4b", 0.5, 0.5, 0.5], ["O", "24e", 0.2539, 0, 0]], "relaxed_in": "r²SCAN", "starting_structure": "a guess, made by putting other elements into another crystal's structure, with its cell estimated from like compounds, by learned potentials and a fit to DFT's volumes"}, "values": {"refractive_index_at_long_wavelengths": 2.04, "electronic_permittivity": 4.17, "refractive_index_at_589_nm": 2.09, "abbe_number": 29, "onset_of_direct_absorption_at_1_per_μm_eV": 3.04, "onset_above_band_gap_eV": 0.02, "onset_of_direct_absorption_at_10_per_μm_eV": 4.96, "direct_absorption_at_589_nm_per_μm": 0, "efficiency_of_an_ideal_solar_cell_0.5_μm_thick_by_direct_absorption_percent": 1.5}, "ground_state": {"method": "r²SCAN", "program": "dft", "energy_above_hull_meV_per_atom": 0, "magnetic_order": "antiferromagnetic"}, "notes_on_the_results": {"notes": ["Every transition is moved up by 1.96 eV, which makes the least direct gap 3.02 eV, as in HSE06. That is also its band gap.", "The transition across r²SCAN's least direct gap is forbidden or nearly so: its Kane energy 2|p|²/m is under 0.01 eV. No transition at that point up to 3.0 eV higher has a mean Kane energy of 1 eV.", "Some polarisation reaches 1 per μm at 3.03 eV, but from 3.23 to 3.80 eV none does, and only at 3.96 eV do they all. In between, the strongest absorption falls back to 0.00 per μm, at 3.64 eV.", "Up to 10 eV, the mean ε₂, smoothed by 0.1 eV, has peaks of 0.67 at 4.4 eV, 3.1 at 5.4 eV and 3.7 at 7.5 eV.", "Sunlight (AM1.5G) offers 1.8 mA/cm² above the band gap of 3.02 eV, of which a film 500 nm thick on a mirror, with no reflection at its front, absorbs 0.6. With only the radiative loss of a perfect absorber with that gap, a film's efficiency would be 1.5%. That is as uncertain as the absorption near the edge.", "The shift exceeds the gap that it corrects, so the strength of the absorption near the edge is uncertain. Where that absorption is strong, the index is uncertain too, even at long wavelengths. In a magnet one shift for all transitions is crude, and those within an ion's own shell, which colour many such crystals, are missing. Its magnetic order, with its orbitals, has less symmetry than the given structure, and so adds to any difference between polarisations. Domains, or warmth, would average that part out. With Pu, spin–orbit coupling could lower the edge by anything from almost nothing to about 1.2 eV, and no value from this spectrum is corrected for that. If p, d or f levels of Pu form a band edge, spin–orbit coupling mixes them, which can brighten a weak or forbidden transition, though not one that parity forbids, and can shrink the spread between polarisations. r²SCAN misplaces the f levels of Pu, so the transitions from or to them are unreliable.", "The order of its spins splits polarisations that the given structure makes alike, so the spread of the onsets is unsure, and the birefringence may owe something to that order.", "A weaker band lies below the main absorption, and the onset at 1 per μm may be either's.", "The remaining notes are on the crystal's structure and ground state.", "The ground state's moments on plutonium are the spins alone, without the orbital moments that spin–orbit coupling brings. The real moments on plutonium, and their order, may be quite different, or they may vanish."]}, "run_times": {"this_property": ["HSE06 single point with band energies, 2 runs (20 atoms, 15 k-points, bands at 6 k-points, spin-polarised): 13 to 15 min each on 32 vCPUs (Intel Xeon).", "PBEsol+U single point, 2 runs (20 atoms, 15 k-points, spin-polarised): 27 to 39 s each on 4 vCPUs (Intel Xeon).", "PBEsol+U single point (20 atoms, 15 k-points, spin-polarised): 68 s on 16 vCPUs (Intel Xeon).", "PBEsol+U search for the lowest filling of the orbitals (20 atoms, 15 k-points, spin-polarised, light settings): 3.7 min on 4 vCPUs (Intel Xeon).", "r²SCAN single point with independent-particle optics, 2 runs (20 atoms, 108 k-points, spin-polarised): 44 s (1 k-point for the optics, 81 empty bands) and 1.7 h (121 empty bands, k·p interpolation between the k-points) on 16 vCPUs (Intel Xeon).", "Together these used 43 vCPU-hours."]}}